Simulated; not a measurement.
{"formula": "Sr2CrTaO6", "space_group": "I4/m", "property": "electric field gradients and quadrupole couplings", "method": {"name": "r²SCAN+U (U = 1 eV on Cr)", "program": "dft", "known_error": "In our tests on 74 crystals, none a known magnet or with a U, 83 quadrupole couplings lay typically 10% from the measured ones, but small ones can be far off, and in four salts with nearly degenerate d orbitals Fe's Mössbauer splittings were mostly 1.6 to 3 times too large."}, "notes": ["The gradients are for atoms at rest. Vzz is the tensor's principal value of largest size. A coupling is the size of eQVzz/h, for the isotope's tabulated quadrupole moment Q (Stone, IAEA, INDC(NDS)-0833, 2021). A site's number counts its element's sites in the structure's order.", "Spin–orbit coupling is left out, which can move the gradients at and beside Ta. In our tests it moved some heavy elements' by next to nothing, and Bi's in Bi₂Se₃ by over half.", "The gradients are those of the magnetic state, whose order, uneven filling of the orbitals or slight distortion can give a site a gradient or an asymmetry that the structure's symmetry forbids. Where it makes a site's atoms differ, the largest is given. An NQR line leaves out the hyperfine field of that order, which would split it.", "The remaining notes are on the crystal's structure and ground state.", "In our tests on oxides, the gap in r²SCAN with a U missed measured ones by 0.5 eV on average, and was about as often too wide as too narrow.", "r²SCAN+U can choose the wrong magnetic order, or give one to a crystal that really has none."], "structure": {"cell": {"a": 5.565, "c": 7.92}, "sites": [["Sr", "4d", 0, 0.5, 0.25], ["Cr", "2a", 0, 0, 0], ["Ta", "2b", 0, 0, 0.5], ["O", "4e", 0, 0, 0.2502], ["O", "8h", 0.223, 0.2774, 0]], "relaxed_in": "r²SCAN+U (U = 1 eV on Cr)", "starting_structure": "a calculated one from the Alexandria database"}, "values": {"sites": {"Sr": {"Vzz_1e21_V_per_m2": -2.1, "asymmetry": 0.0, "isotope": "87Sr", "quadrupole_coupling_size_MHz": 15.5, "highest_NQR_line_MHz": 2.59}, "Cr": {"Vzz_1e21_V_per_m2": 0.161, "asymmetry": 0.0, "isotope": "53Cr", "quadrupole_coupling_size_MHz": 0.585, "highest_NQR_line_MHz": 0.293}, "Ta": {"Vzz_1e21_V_per_m2": 0.89, "asymmetry": 0.0, "isotope": "181Ta", "quadrupole_coupling_size_MHz": 68.4, "highest_NQR_line_MHz": 14.7}, "O1": {"Vzz_1e21_V_per_m2": 3.04, "asymmetry": 0.0, "Vzz_axis": "along c (along its bonds to Cr and Ta)", "isotope": "17O", "quadrupole_coupling_size_MHz": 1.88, "highest_NQR_line_MHz": 0.565}, "O2": {"Vzz_1e21_V_per_m2": 3.2, "asymmetry": 0.08, "Vzz_axis": "at right angles to c (towards a neighbouring Cr)", "isotope": "17O", "quadrupole_coupling_size_MHz": 1.98, "highest_NQR_line_MHz": 0.593}}}, "ground_state": {"method": "r²SCAN+U", "program": "dft", "energy_above_hull_meV_per_atom": 0, "magnetic_order": "antiferromagnetic"}, "notes_on_the_results": {"notes": ["By Löwdin's projections, O1's p orbital along the axis of Vzz holds 1.61 electrons, and the two across it 1.69 each on average; O2's p orbital along the axis of Vzz holds 1.61 electrons, and the two across it 1.69 each on average. These counts move charge from anions to cations, so they compare only between sites with like neighbours, and to about 0.03 electron. In our tests an imbalance of under 0.2 electron followed the gradient poorly.", "The remaining notes are on the crystal's structure and ground state.", "The crystal's relaxation began in space group P2_1/c with 20 atoms in the primitive cell, and ended within 0.03 Å of the higher symmetry of space group I4/m."]}, "run_times": {"this_property": ["r²SCAN+U single point with electric field gradients (40 atoms, 96 k-points, spin-polarised): 68 s on 16 vCPUs (AMD EPYC).", "r²SCAN+U single point (40 atoms, 96 k-points, spin-polarised): 92 s on 16 vCPUs (AMD EPYC).", "Together these used 43 vCPU-minutes."]}}